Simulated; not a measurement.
{"formula": "VCo4Pt", "space_group": "P6/mmm", "property": "Bader charges", "method": {"name": "r²SCAN, with Bader's analysis of the density", "program": "our DFT code", "known_error": "In our tests on over 100 crystals, our DFT code's and VASP's mean charges of an element differed by 0.01 e in the median, and by about 0.3 e at most, in perchlorates, where our DFT code's match a calculation with all the electrons."}, "notes": ["A Bader charge is not an oxidation state: in a salt it's usually smaller, and in an alloy it also counts how the atoms share the space.", "Our own script averages the atoms' charges, and gives any maximum of the density on a bond between two like atoms of a non-metal or metalloid to those atoms.", "Electrons between the atoms, as in an electride, count as an atom's unless the density has a maximum there.", "The values leave out spin–orbit coupling.", "The remaining notes are on the crystal's structure and ground state.", "r²SCAN puts the magnetic metals Cr, Fe and Co too low in energy beside many of their compounds, so one that has been made can seem unstable, most of all where that element is among its competing phases.", "r²SCAN can give a metal moments that are too large, or that the real one lacks, and can choose the wrong order."], "structure": {"cell": {"a": 4.062, "c": 5.068}, "sites": [["V", "1a", 0, 0, 0], ["Co", "4h", "1/3", "2/3", 0.2442], ["Pt", "1b", 0, 0, 0.5]], "relaxed_in": "r²SCAN", "starting_structure": "a calculated one from the Alexandria database"}, "values": {"mean_charges_e": {"V": 1.15, "Co": -0.01, "Pt": -1.12}, "mean_basin_volumes_Å3": {"V": 9.4, "Co": 11.2, "Pt": 18.0}}, "ground_state": {"method": "r²SCAN", "program": "our DFT code", "energy_above_hull_meV_per_atom": 132, "magnetic_order": "ferrimagnetic"}, "run_times": {"this_property": ["Our DFT code, r²SCAN single point with Bader charges (6 atoms, 1,440 k-points, spin-polarised): 2.1 min on 4 vCPUs (Intel Xeon)."]}}